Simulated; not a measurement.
{"subject": "a clean grain boundary", "material": "Os (hcp)", "boundary": "(20-23)[1-210] symmetric tilt boundary", "method": "Plane-wave PAW DFT in our DFT code, at 0 K, without vibrations or spin–orbit coupling. The cell is a periodic bicrystal of 52 atoms, with two equivalent boundaries about 12 Å apart. r²SCAN relaxed its atoms (to 0.01 eV/Å, from a shaken start in place of the program's test for saddles) and its third vector, with the other two held at r²SCAN's bulk lattice. The boundary's energy is the bicrystal's excess over the perfect crystal, on the same k-points in the plane. The work of separation is the energy to part one boundary into two faces in the same repeat, so it has no plastic work and no larger reconstruction. The faces are as the cut leaves them, and may keep part of the boundary. r²SCAN relaxed the faces on a coarser mesh, and their energy is on the bicrystal's. The values in PBEsol and RPBE are single points on r²SCAN's structures, scaled evenly to each method's own bulk volume. The bicrystal's mesh has 104 k-points, a Gaussian smearing of 0.15 eV is extrapolated to none, and the smooth cutoff's middle is 540 eV in r²SCAN, 450 eV in PBEsol and 450 eV in RPBE. The search for lower electronic states was on for these energies.", "search": "Potentials only proposed the structures. 748 trials, many with annealing, varied the grains' slide and the boundary's number of atoms, in repeats of up to 2 coincidence cells. Most ran on the learned potential NEP89, and the learned potential PET-MAD ranked the best. The first two searches, which were independent, ended on the same energy. r²SCAN relaxed 3 candidates, and this is the lowest that ended soundly, or the simplest within 0.003 J/m² plus 0.7% of it. The cut is the weakest that the potential found among 38 flat and wavy ones, with the two weakest compared in r²SCAN.", "lab_check": "This sort missed its lab check, of clean boundaries in metals. The median of three of our higher-energy boundaries stood for a polycrystal. The energies were measured hot, and ours are at 0 K. Works of separation are unchecked.", "our_tests": "These are of samples from all our crystals. Of 62 boundaries searched again, about three times as long and from other seeds, 4 fell by 3 to 5% in energy and no other by over 1%. In 30, grains 1.7 times as thick changed the energy by 1.3% on average (at most 6.5%), and the excess volume by 0.03 Å (10% of its mean). Relaxing 13 again, with no symmetry and the program's own tolerances and test for saddles, left 12 within 0.5%, while one grain of the other transformed. On six, VASP's r²SCAN was within 3% of our DFT code's in the work of separation, and in the energy within 4%, or 0.003 J/m² for a twin of 0.02.", "geometry": {"relation": "The upper grain is the lower one turned by 180° about the boundary's normal.", "disorientation_deg": 79, "lower_grain's_directions": {"x": "[1-210]", "y": "[30-3-4]"}, "r²SCAN_lattice_constants_A": [2.738, 2.738, 4.318], "in_series": ["symmetric tilt about [1-210], at 101° (the tilt angle, which is 0° on (0001))", "twins by 180° about the boundary's normal"]}, "boundary_energy_J_m2": {"r²SCAN": 2.248, "PBEsol": 2.369, "RPBE": 2.082}, "work_of_separation_J_m2": {"r²SCAN": 5.71, "PBEsol": 5.96, "RPBE": 4.86}, "agreement": "The methods agree on the sign of the boundary's energy, and span 13% of r²SCAN's value. The methods agree on the sign of the work of separation, and span 19% of r²SCAN's value.", "r²SCAN_plain_faces": {"about": "r²SCAN relaxed the perfect crystal's slab, 14 Å thick or more and in its smallest repeat, at the flat cut on this plane that the potential found weakest. Where the grains' planes differ, it's the mean of their two slabs. The work to those faces is the work of that cleaving less the boundary's energy.", "work_of_cleaving_the_perfect_crystal_J_m2": 7.74, "work_of_separation_to_those_faces_J_m2": 5.49}, "r²SCAN_form": {"about": "A bond joins atoms within 3.28 Å. An atom is disturbed if its nearest shells, of twelve or more atoms, lie, as a root mean square, over a tenth of the shortest bond from their places in either grain. A hole's radius is the distance from its middle to the nearest nucleus. Counts are for one boundary.", "excess_volume_A3_per_A2": 0.31, "repeat_in_coincidence_cells": 1, "repeat's_area_A2": 30.6, "the_boundary's_plane_is": "a mirror", "disturbed_atoms_per_nm2": 26.1, "net_bonds_missing_per_nm2": 19.6, "bonds_cut_in_separation_per_nm2": 35.9, "shortest_distances_A": {"bicrystal": {"Os–Os": 2.35}, "bulk": {"Os–Os": 2.68}}, "roomiest_hole's_radius_A": {"bicrystal": 2.27, "bulk": 1.91}}, "r²SCAN_sites": {"about": "The 6 most disturbed of the boundary's unlike sites, and then the bulk's.", "columns": ["element", "height_over_the_boundary_A", "in_each_repeat", "bonds", "shortest_bond_A", "mean_bond_A", "voronoi_volume_A3", "bader_charge_e"], "rows": [["Os", 1.17, 2, 9, 2.35, 2.67, 15.7, 0.0], ["Os", 1.21, 2, 10, 2.42, 2.66, 14.6, 0.0], ["Os", 0.0, 1, 11, 2.65, 2.71, 14.9, -0.02], ["Os", 0.0, 1, 13, 2.65, 2.8, 15.1, -0.02], ["Os", 1.86, 2, 11, 2.66, 2.72, 15.2, 0.0], ["Os", 2.81, 2, 12, 2.58, 2.71, 14.0, 0.0], ["Os", "bulk", null, 12, 2.68, 2.71, 14.0, 0.0]]}, "r²SCAN_other_forms": [{"repeat_in_coincidence_cells": 1, "boundary_energy_J_m2": 2.255, "excess_volume_A3_per_A2": 0.32}, {"repeat_in_coincidence_cells": 1, "boundary_energy_J_m2": 2.286, "excess_volume_A3_per_A2": 0.27}], "r²SCAN_structure": {"about": "The relaxed bicrystal, in Cartesian Å. One boundary lies at z = 12.20, and the other at about 0.", "cell": [[2.738, 0.0, 0.0], [1.369, 11.188, 0.0], [0.0, 0.0, 24.405]], "atoms": ["Os 2.74 4.82 0.00", "Os 2.74 2.18 0.00", "Os 2.74 8.51 1.17", "Os 1.37 0.03 1.21", "Os 1.37 6.34 1.86", "Os 1.37 3.65 1.97", "Os 2.74 1.51 2.81", "Os 1.37 9.95 3.02", "Os 2.74 7.79 3.79", "Os 2.74 5.17 3.83", "Os 1.37 3.04 4.63", "Os 1.37 0.33 4.82", "Os 1.37 9.35 5.59", "Os 1.37 6.68 5.74", "Os 2.74 4.51 6.46", "Os 2.74 1.84 6.61", "Os 2.74 10.86 7.39", "Os 2.74 8.14 7.58", "Os 1.37 6.01 8.37", "Os 1.37 3.40 8.42", "Os 2.74 1.23 9.18", "Os 1.37 9.68 9.39", "Os 2.74 7.53 10.24", "Os 2.74 4.85 10.35", "Os 2.74 11.15 10.99", "Os 1.37 2.68 11.03", "Os 1.37 6.37 12.20", "Os 1.37 9.01 12.20", "Os 1.37 2.68 13.38", "Os 2.74 11.15 13.41", "Os 2.74 4.85 14.06", "Os 2.74 7.53 14.17", "Os 1.37 9.68 15.02", "Os 2.74 1.23 15.22", "Os 1.37 3.40 15.99", "Os 1.37 6.01 16.04", "Os 2.74 8.14 16.83", "Os 2.74 10.86 17.02", "Os 2.74 1.84 17.79", "Os 2.74 4.51 17.94", "Os 1.37 6.68 18.66", "Os 1.37 9.35 18.81", "Os 1.37 0.33 19.59", "Os 1.37 3.04 19.78", "Os 2.74 5.17 20.57", "Os 2.74 7.79 20.62", "Os 1.37 9.95 21.38", "Os 2.74 1.51 21.59", "Os 1.37 3.65 22.44", "Os 1.37 6.34 22.55", "Os 1.37 0.03 23.20", "Os 2.74 8.51 23.23"]}, "notes_on_the_results": {"doubts": ["In r²SCAN the cleaved cell is spin-polarised."]}, "run_times": ["search for the boundary's low forms, on the learned potential NEP89 (in LAMMPS) and the learned potential PET-MAD, 2 runs: 260 to 311 s each on 16 vCPUs (AMD EPYC).", "r²SCAN relaxation of the bulk, in our DFT code (2 atoms): 34 s on 16 vCPUs (AMD EPYC).", "r²SCAN relaxation of one form of the boundary, with single points of it and of the perfect crystal, in our DFT code, 3 runs (52 atoms): 287 to 468 s each on 16 vCPUs (AMD EPYC 9755, Intel Xeon).", "r²SCAN single points of the bicrystal and the perfect crystal, in our DFT code, 3 runs (26 to 52 atoms): 1,604 to 4,861 s each on 16 vCPUs (Intel Xeon).", "search for the weakest cut, on the learned potential PET-MAD (52 atoms): 55 s on 16 vCPUs (Intel Xeon).", "r²SCAN relaxation and single point of the cleaved cell, in our DFT code, 3 runs (32 to 52 atoms): 323 to 5,574 s each on 16 vCPUs (AMD EPYC, AMD EPYC 9755).", "PBEsol relaxation of the bulk, in our DFT code (2 atoms): 21 s on 16 vCPUs (AMD EPYC).", "PBEsol single points of the bicrystal and the perfect crystal, in our DFT code (26 atoms): 319 s on 16 vCPUs (AMD EPYC).", "PBEsol single point of the cleaved cell, in our DFT code (52 atoms): 591 s on 16 vCPUs (AMD EPYC 9755).", "RPBE relaxation of the bulk, in our DFT code (2 atoms): 18 s on 16 vCPUs (AMD EPYC).", "RPBE single points of the bicrystal and the perfect crystal, in our DFT code (26 atoms): 300 s on 16 vCPUs (AMD EPYC).", "RPBE single point of the cleaved cell, in our DFT code (52 atoms): 710 s on 16 vCPUs (Intel Xeon).", "search for the perfect crystal's weakest flat cut, on the learned potential PET-MAD (32 atoms): 35 s on 8 vCPUs (AMD EPYC)."]}